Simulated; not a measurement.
{"formula": "WNi9Sb2", "space_group": "P4/mmm", "property": "electric field gradients and quadrupole couplings", "method": {"name": "r²SCAN", "program": "our DFT code", "known_error": "In our tests on 74 crystals, none a known magnet or with a U, 83 quadrupole couplings lay typically 10% from the measured ones, but small ones can be far off, and in four salts with nearly degenerate d orbitals Fe's Mössbauer splittings were mostly 1.6 to 3 times too large."}, "notes": ["The gradients are for atoms at rest. Vzz is the tensor's principal value of largest size. A coupling is the size of eQVzz/h, for the isotope's tabulated quadrupole moment Q (Stone, IAEA, INDC(NDS)-0833, 2021). A site's number counts its element's sites in the structure's order.", "Spin–orbit coupling is left out, which can move the gradients at and beside W and Sb. In our tests it moved some heavy elements' by next to nothing, and Bi's in Bi₂Se₃ by over half.", "The gradient at Ni1, Ni2, Ni3 and Ni4 is less sure than the known error says. In our repeats of gradients over 0.3 × 10²¹ V/m² that passed our other checks, our DFT code's and VASP's sizes differed by over a quarter at 17 of 48 sites of Ni and 12 of 44 of Ir, against 4% of all others.", "We haven't compared a gradient at W with measurement, so the known error doesn't cover it.", "The gradients are those of the magnetic state, whose order, uneven filling of the orbitals or slight distortion can give a site a gradient or an asymmetry that the structure's symmetry forbids. Where it makes a site's atoms differ, the largest is given. An NQR line leaves out the hyperfine field of that order, which would split it."], "caution": "Some of these results are doubtful; see the notes after them.", "values": {"sites": {"W": {"Vzz_1e21_V_per_m2": 6.42, "asymmetry": 0.0}, "Ni1": {"Vzz_1e21_V_per_m2": -3.31, "asymmetry": 0.0, "isotope": "61Ni", "quadrupole_coupling_size_MHz": 13.0, "highest_NQR_line_MHz": 6.48}, "Ni2": {"Vzz_1e21_V_per_m2": -4.96, "asymmetry": 0.23, "isotope": "61Ni", "quadrupole_coupling_size_MHz": 19.4, "highest_NQR_line_MHz": 9.79}, "Ni3": {"Vzz_1e21_V_per_m2": -5.36, "asymmetry": 0.0, "isotope": "61Ni", "quadrupole_coupling_size_MHz": 21.0, "highest_NQR_line_MHz": 10.5}, "Ni4": {"Vzz_1e21_V_per_m2": -4.22, "asymmetry": 0.4, "isotope": "61Ni", "quadrupole_coupling_size_MHz": 16.5, "highest_NQR_line_MHz": 8.48}, "Sb": {"Vzz_1e21_V_per_m2": 3.32, "asymmetry": 0.0, "Vzz_axis": "along c", "isotope": "121Sb", "quadrupole_coupling_size_MHz": 43.7, "highest_NQR_line_MHz": 13.1}}}, "structure": {"cell": {"a": 3.654, "c": 11.079}, "sites": [["W", "1a", 0, 0, 0], ["Ni", "1c", 0.5, 0.5, 0], ["Ni", "2e", 0, 0.5, 0.5], ["Ni", "2h", 0.5, 0.5, 0.3272], ["Ni", "4i", 0, 0.5, 0.1554], ["Sb", "2g", 0, 0, 0.3324]], "relaxed_in": "r²SCAN", "starting_structure": "a calculated one from the Alexandria database"}, "ground_state": {"method": "r²SCAN", "program": "our DFT code", "energy_above_hull_meV_per_atom": 68, "magnetic_order": "ferromagnetic", "kind_of_order_is_decided_in_this_method": false}, "notes_on_the_results": {"notes": ["By Löwdin's projections, Sb's p orbital along the axis of Vzz holds 1.24 electrons, and the two across it 1.24 each on average. These counts move charge from anions to cations, so they compare only between sites with like neighbours, and to about 0.03 electron. In our tests an imbalance of under 0.2 electron followed the gradient poorly.", "At W, Ni1, Ni2, Ni3 and Ni4, a coarser mesh of k-points may change the gradient by up to a quarter, or by 0.04 × 10²¹ V/m² where it is small.", "The remaining notes are on the crystal's structure and ground state.", "The magnetic order is undecided, since the lowest states are too close to rank with confidence. DFT often gives a metal weak moments that the real one lacks, so this one's may not be real."]}, "run_times": {"this_property": ["Our DFT code, r²SCAN single point with electric field gradients, 2 runs (12 atoms, spin-polarised): 56 s (588 k-points) and 78 s (1,152 k-points) on 16 vCPUs (AMD EPYC).", "Our DFT code, r²SCAN single point (12 atoms, 784 k-points, spin-polarised): 59 s on 16 vCPUs (AMD EPYC).", "Together these used 51 vCPU-minutes."]}}